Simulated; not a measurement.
{"material": "amorphous Ba₂La₂O₅ on 4H-SiC", "family": "amorphous insulators on GaN and silicon carbide", "design": {"channel": "4H-SiC", "host": "Ba", "guest": "La", "share": 0.5, "nitrogen": 0}, "what": "band alignment of amorphous Ba₂La₂O₅ on 4H-SiC(0001)", "method": "The line-up is the mean of 10 stacks in r²SCAN, and the insulator's edges are the median of 6 vibrating cells in dielectric-dependent PBE0. All were quenched with the learned potential PET-MAD. The channel's edges are HSE06's, with spin–orbit coupling. The code is our DFT code, but for the channel's lattice and spin–orbit shift and the permittivity, which are VASP's. The interfaces are abrupt, with no interlayer. A stack has a gap if r²SCAN gives it over 0.3 eV at its one k-point. The others are averaged in, and the barriers are unsound if they are the majority. The optical permittivity is from r²SCAN in VASP.", "check_against_measurements": {"summary": "Barriers for holes were compared with 18 photoemission values from three groups, mostly of simple oxides on GaN. A change of insulator within one group's values was 0.63 eV off, against 1.03 eV for predicting no change, but among the metal oxides alone it was hardly better than predicting no change. Barriers for electrons failed the same check (1.6 eV off, no better than no change), and oxynitrides, the interface's own dipole and the other properties are unchecked.", "properties": {"barrier for holes": {"bar": "missed, with an error in a change of 0.63 eV, where 0.5 was allowed and predicting no change gives 1.03", "least_change_taken_as_resolved": "0.65 eV"}}, "failed": {"barrier for electrons": "an error in a change of 1.63 eV, against a bar of 0.50 and 1.60 for predicting no change"}}, "known_limit": "Against 12 measured cases on GaN and SiC, ten of this method's conduction edges were within about 0.8 eV, as often high as low. MgO's was about 3 eV too low, and that of an oxide of Al and Ti 1.5 eV too high. So a change in the barrier for electrons between insulators was no better than predicting none.", "caveats": ["By our own rule, a cell is partly crystallised if its cations' strongest Bragg peak is over half a perfect crystal's. Glassy ones have 0.15 to 0.4 of it, and some lie between.", "The hybrid's gaps of these glasses can miss those of real films by about 2 eV either way. Silica's is 9.9 eV against a measured 8.9 (Afanas'ev and Stesmans, 2000), and MgO's barriers on GaN are 2.3 eV for holes and 0.1 for electrons, against a measured 1.2 and 2.8 (Supardan and colleagues, 2019)."], "percent_of_stacks_with_a_gap": 100.0, "channel_gap_ev": 3.137, "values": {"electron_barrier_ev": -0.33, "hole_barrier_ev": 1.438, "insulator_gap_ev": 4.245, "density_g_cm3": 5.266, "optical_permittivity": 3.671}, "standard_errors_of_sampling": {"electron_barrier_ev": 0.2, "hole_barrier_ev": 0.179, "insulator_gap_ev": 0.095, "density_g_cm3": 0.056, "optical_permittivity": 0.045}, "partly_crystallised_but_counted_with_the_rest": {"stacks": "1 of 10", "cells_of_the_glass": "0 of 6"}, "definitions": "The barrier for holes is the channel's valence edge less the insulator's, and that for electrons is the insulator's conduction edge less the channel's. By our own rule, the glass's valence edge passes over one filled level for every 20 anions, which in oxides usually puts it 0.2 to 0.7 eV under the highest, and with nitrogen can put it further. Its conduction edge passes over up to as many empty levels that are spread over fewer than ten atoms.", "run_times": ["r²SCAN and HSE06 on the channel's crystal in our DFT code (8 atoms): 8 s on 16 vCPUs (Intel Xeon).", "melt, quench and vibrations of the glass with PET-MAD, 6 runs (90 atoms): 2,168 to 2,321 s each on 4 vCPUs (AMD EPYC).", "r²SCAN relaxation of the glass in our DFT code, 6 runs (90 atoms): 273 to 904 s each on 16 vCPUs (AMD EPYC, Intel Xeon).", "levels of the glass in our DFT code, once with HSE06 and twice with dielectric-dependent PBE0, 6 runs (90 atoms): 292 to 607 s each on 16 vCPUs (AMD EPYC, Intel Xeon).", "melt and quench of the insulator on the channel with PET-MAD, 10 runs (261 atoms): 976 to 1,851 s each on 16 vCPUs (AMD EPYC).", "r²SCAN relaxation of the stack in our DFT code, 10 runs (357 atoms): 271 to 457 s each on 16 vCPUs (AMD EPYC, Intel Xeon)."]}